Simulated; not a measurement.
{"formula": "Ag3SnP7", "space_group": "P2_1/m", "property": "vacancy", "of": {"defect": "P vacancy", "site": ["P", "4f", 0.2788, 0.0888, 0.195], "charge": 0}, "method": {"name": "r²SCAN supercell, relaxed in a fixed cell", "program": "dft", "known_error": "In 25 pure metals the vacancy's energy was 0.3 eV from the measured one on average and up to 1.1 eV off, and five vacancies other than O's in compounds with a gap were 0.2 to 1.1 eV too low; no alloy or metallic compound was checked, and of magnetic compounds only two oxides, whose O vacancies were 0.3 and 0.9 eV too high."}, "notes": ["It is in a supercell of 66 atoms that repeats every 10.5 Å.", "In the compound the chemical potential of P is at most its element's, and wherever it is lower, the vacancy costs less by as much.", "Only the neutral defect was calculated, though in a crystal with a gap a charged one may cost less.", "An element's sites are numbered in the order in which the structure lists them.", "The values leave out spin–orbit coupling."], "structure": {"cell": {"a": 6.387, "b": 11.139, "c": 6.539, "beta": 108.28}, "sites": [["Ag", "2e", 0.0745, 0.25, 0.3252], ["Ag", "4f", 0.3084, 0.6033, 0.684], ["Sn", "2e", 0.6922, 0.25, 0.9569], ["P", "2e", 0.2695, 0.25, 0.7257], ["P", "4f", 0.1664, 0.081, 0.8412], ["P", "4f", 0.1958, 0.5901, 0.2833], ["P", "4f", 0.2788, 0.0888, 0.195]], "relaxed_in": "r²SCAN", "starting_structure": "a measured one from the Crystallography Open Database"}, "values": {"formation_energy_with_its_atom_put_in_its_element_eV": 1.72, "the_same_with_no_atom_moved_eV": 2.0, "element_as": "black P (space group Cmce; measured enthalpies usually start from red P or else from white P, which lies higher)", "change_of_net_moment_muB": 1.0}, "ground_state": {"method": "r²SCAN", "program": "dft", "energy_above_hull_meV_per_atom": 0, "magnetic_order": "none"}, "notes_on_the_results": {"notes": ["Of the sites that DFT relaxed, the cheapest is P4.", "Relaxing moves the nearest atoms: 2 P by 0.21 Å inwards on average; 2 Ag by 0.12 to 0.22 Å outwards.", "The crystal's gap in r²SCAN is 0.71 eV, and the vacancy leaves 1.0 empty states in it, about 0.2 eV above the valence band.", "A learned potential (PET-OMat) gave DFT its first guesses. It also pushed the atoms around this vacancy to look for other minima, and the lowest that it reached in that way led DFT to a higher form. DFT also started from the undistorted crystal, and that gave the form that counts. Also relaxed: P4 from its first guess, 0.02 eV higher (its largest move is P's 0.31 Å); P4 from a pushed guess, 0.03 eV higher (its largest move is Ag's 1.40 Å and its shortest new contact is Ag–P at 2.58 Å); P1, 0.62 eV higher (its largest move is P's 0.23 Å); P3, 0.63 eV higher. P2 doesn't count, since on relaxing a neighbour moves into the vacancy.", "The remaining notes are on the crystal's structure and ground state.", "At its size, the gap in r²SCAN is typically 20 to 40% too narrow, by our tests, and can be under half the real one."]}, "run_times": {"this_property": ["The learned potential PET-OMat, relaxations of a supercell with a vacancy (65 atoms, 4 defect positions): 95 s on 16 vCPUs (Intel Xeon).", "r²SCAN relaxation in a fixed cell, 10 runs (6 k-points): from 19 s (65 atoms, 5 steps) to 70 s (65 atoms, 8 steps) on 16 vCPUs, summing to 6.3 min.", "r²SCAN single point, 25 runs: from 7 s (22 atoms, 108 k-points) to 2.2 min (65 atoms, 36 k-points, spin-polarised) on 16 vCPUs, summing to 16 min.", "r²SCAN single point (22 atoms, 18 k-points): 9 s on 4 vCPUs (AMD EPYC).", "Together these used 6.5 vCPU-hours.", "Its runs, timed or not, include those on the perfect crystal, but not any shared ones behind its element's energy."]}}